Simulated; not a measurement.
{"kind": "a ferroelectric domain wall in a random alloy", "material": "Al₀.₈₃₃B₀.₁₆₇N", "phase": "wurtzite (P6₃mc), whose non-polar parent has flat hexagonal layers. That phase is assumed, and needn't be the stable one, nor switch in practice", "condition": "on its own relaxed lattice", "wall": "180° wall on (21-30), an IDB* with a kink every 2½ cells, whose step moves those kinks", "method": "Plane-wave PAW DFT at 0 K, with no applied field and no zero-point energy, in the DFT code, whose builds are named with the runs below. The main method is r²SCAN+rVV10, on whose forces the structures were relaxed. The periodic cell has 216 sites and two walls, and is 27 Å long. It holds one random arrangement (number 2), with the guests spread evenly over the planes, and its lattice is the single domain's, relaxed in the host's shape. The wall's energy is the mean of four walls, from two cells in which the domains have changed places, so that the alloy's local preference for either domain cancels. One wall was then put at four places, 1.0 Å apart, which climbing elastic bands join. The learned potential PET-MAD proposed starts and steps. It relaxed 6 shaken copies of each single domain, 11 of each place of the wall and several starting paths for each band, and DFT tried the lowest. A copy of a single domain in which a row had reversed wasn't counted, though in a rich alloy one can be lower. The values in r²SCAN, PBEsol, LDA and HSE06 are single points on the main method's structures, stretched as each one's lattice of the pure host is, which tend to agree better than separate relaxations would. In a rich alloy the pure host's stretch leaves the other methods under stress. The DFT code's energies are on a shifted 2×2×1 k-mesh, at a cutoff of 540 eV (510 in HSE06). Its search for lower electronic states was on for each of those points, which were closed shells, without spin. Each step reverses only two columns, so its barrier goes by the few cations in those, and no mean is given.", "numerical_checks": "One arrangement in a small cell is only a sample. Along one series of AlScN the wall's energy strayed from a smooth trend by up to about 20%. Barriers hold only for the cell that is named, since in AlN eight lone defects' effects on one changed by 100% of their mean size, on average, in a cell of twice the area.", "series": ["The 180° wall on (21-30), an IDB* with a kink every 2½ cells, whose step moves those kinks, in AlN alloyed with B, in arrangement 2, changing the share of its Al that is replaced", "The 180° wall on (21-30), an IDB* with a kink every 2½ cells, whose step moves those kinks, in AlN with about 17% of its Al replaced, in arrangement 2, changing the guests"], "lab_check": "No measured barrier or binding energy was found, nor any directly measured wall energy, so those are unchecked. The main method met five of six marks on walls' structure and gap, which were set beforehand. At GaN's (10-10) wall one domain's Ga layers lie 7.5 pm along c from the other's N layers, against a measured 8 ± 1 (7% less), and the wall expands by 4.7 pm, against 0 ± 4, which is the miss (1.7% of the planes' spacing; Labat et al., doi:10.1021/acsnano.5b03857). That plane is lower than (11-20), as is seen. The gap there is unchanged within 0.4%, where luminescence suggests a fall of 0.55% (arXiv:1607.04036). That met its mark only barely, so small changes of a gap shouldn't be trusted. In GaN with 31% Sc, the steps between facing columns are 2% larger for the metals, and 15% smaller for N, than those imaged in a film that its authors modelled at that share (arXiv:2312.08645).", "doubts": ["Some of these results are doubtful; see the notes after them."], "wall_energy_mJ_per_m2": {"r²SCAN+rVV10": 315, "r²SCAN": 302, "PBEsol": 306, "LDA": 322, "HSE06": 304}, "agreement": "The methods agree on the sign of the wall's energy, and span 6% of the largest value.", "frame": "The wall lies in the xy plane, with the domain A above it and B below, and a step moves it upwards, so that B grows. From the non-polar parent, A's cations are shifted against its anions towards +x, and B's towards −x, and at a 90° wall both towards +z as well. A row is a line of atoms along x.", "steps": [{"band": 1, "cations_in_the_rows_that_reverse": {"Al": 3, "B": 1}, "barrier_upwards_and_downwards_eV": {"r²SCAN+rVV10": [0.65, 0.674], "r²SCAN": [0.65, 0.678], "PBEsol": [0.667, 0.671], "LDA": [0.704, 0.704], "HSE06": [0.683, 0.704]}}, {"band": 3, "cations_in_the_rows_that_reverse": {"Al": 4}, "barrier_upwards_and_downwards_eV": {"r²SCAN+rVV10": [0.818, 0.669], "r²SCAN": [0.83, 0.671], "PBEsol": [0.708, 0.596], "LDA": [0.732, 0.625], "HSE06": [0.798, 0.648]}}], "in_r²SCAN+rVV10": {"lattice_Å": {"a": 3.025, "c": 4.84}, "shift_between_the_domains_as_a_share_of_the_pure_host's": 0.99, "wall's_area_in_the_cell_Å2": 77.5, "pure_host's_wall_energy_mJ_per_m2": 292, "bonds_and_charges": {"about": "An ion's neighbours are the counter-ions within 1.27 times the mean of its three shortest bonds.", "in_a_single_domain": {"Al": {"ions_by_number_of_neighbours": {"4": 90}, "shortest_mean_longest_bond_Å": [1.823, 1.88, 1.99], "least_and_most_Bader_charge": [2.49, 2.51]}, "N": {"least_and_most_Bader_charge": [-2.51, -2.25]}, "B": {"ions_by_number_of_neighbours": {"3": 2, "4": 16}, "shortest_mean_longest_bond_Å": [1.503, 1.644, 1.851], "least_and_most_Bader_charge": [2.15, 2.26]}}, "within_2.9_Å_of_the_walls": {"Al": {"ions_by_number_of_neighbours": {"4": 40}, "shortest_mean_longest_bond_Å": [1.793, 1.873, 1.972], "least_and_most_Bader_charge": [2.49, 2.51]}, "N": {"least_and_most_Bader_charge": [-2.52, -2.28]}, "B": {"ions_by_number_of_neighbours": {"4": 8}, "shortest_mean_longest_bond_Å": [1.554, 1.65, 1.828], "least_and_most_Bader_charge": [2.19, 2.24]}}}}, "gap_on_the_k-mesh,_which_misses_Γ,_in_a_single_domain_and_with_the_walls_eV": {"r²SCAN+rVV10": [4.29, 4.31], "HSE06": [5.06, 5.09]}, "structure_in_r²SCAN+rVV10": {"about": "The atoms within 2.9 Å of the plane where the domains were joined, in Å.", "cell": [[9.681, 0.0, 0.0], [0.0, 8.003, 0.0], [-0.037, 2.796, 26.787]], "atoms": ["B -0.452 2.348 -2.617", "N 2.593 2.312 -2.607", "Al 4.417 2.420 -2.742", "N 7.582 2.358 -2.686", "Al 2.022 4.036 -2.290", "N 0.133 3.829 -2.374", "Al 6.864 4.066 -2.330", "N 4.964 4.182 -2.420", "Al -0.376 7.516 -1.673", "N 2.480 7.376 -1.481", "Al 4.367 7.488 -1.639", "N 7.449 7.464 -1.684", "Al 1.910 1.173 -1.337", "N 0.028 1.347 -1.367", "Al 6.939 1.201 -1.380", "N 4.996 1.241 -1.421", "Al -0.336 4.535 -0.719", "N 2.493 4.814 -0.631", "Al 4.420 4.725 -0.671", "N 7.447 4.630 -0.647", "B 1.939 6.312 -0.380", "N 0.315 6.268 -0.453", "Al 6.888 6.345 -0.352", "N 5.030 6.389 -0.348", "B 0.303 1.839 0.372", "N 1.931 1.822 0.382", "Al 5.076 1.815 0.400", "N 6.915 1.754 0.371", "Al 2.603 3.514 0.735", "N -0.259 3.258 0.662", "Al 7.496 3.409 0.744", "N 4.554 3.556 0.888", "Al 0.279 6.929 1.266", "N 2.178 6.840 1.165", "Al 5.094 6.924 1.394", "N 6.998 6.956 1.402", "Al 2.624 0.601 1.615", "N -0.224 0.744 1.456", "Al 7.574 0.680 1.673", "N 4.496 0.650 1.753", "Al 0.188 4.005 2.317", "N 2.029 4.031 2.380", "B 5.165 4.068 2.349", "N 6.821 3.940 2.439", "Al 2.724 5.718 2.568", "N -0.334 5.763 2.581", "Al 7.477 5.724 2.671", "N 4.623 5.589 2.620"]}, "notes_on_the_results": {"doubts": ["Band 2 has more humps than its images resolve, so a lower form or path may have been missed."]}, "run_times": ["r²SCAN+rVV10 relaxation of the unit cell, with starts or steps proposed by the learned potential PET-MAD, and its Berry phases (4 atoms): 26 s on 8 vCPUs (AMD EPYC).", "r²SCAN+rVV10 relaxations and elastic bands of a clean wall in the DFT code, with starts or steps proposed by the learned potential PET-MAD (108 atoms): 710 s on 8 vCPUs (AMD EPYC).", "r²SCAN+rVV10 single points, with a search for lower electronic states (108 atoms): 142 s on 8 vCPUs (AMD EPYC).", "r²SCAN+rVV10 relaxations of the alloy's two single domains, in the DFT code, with starts or steps proposed by the learned potential PET-MAD (216 atoms): 476 s on 16 vCPUs (AMD EPYC).", "r²SCAN+rVV10 relaxations of the alloy with the wall at one place, in the DFT code, with starts or steps proposed by the learned potential PET-MAD, 5 runs (216 atoms): 161 to 312 s each on 16 vCPUs (AMD EPYC, Intel Xeon).", "r²SCAN+rVV10 elastic bands of one step of the wall, in the DFT code, with starts or steps proposed by the learned potential PET-MAD, 3 runs (216 atoms): 1,009 to 1,930 s each on 16 vCPUs (AMD EPYC, Intel Xeon).", "r²SCAN+rVV10 single points, with a search for lower electronic states (216 atoms): 379 s on 16 vCPUs (Intel Xeon).", "r²SCAN relaxation of the unit cell, with starts or steps proposed by the learned potential PET-MAD, and its Berry phases (4 atoms): 22 s on 8 vCPUs (AMD EPYC).", "r²SCAN single points, with a search for lower electronic states (216 atoms): 332 s on 16 vCPUs (AMD EPYC).", "PBEsol relaxation of the unit cell, with starts or steps proposed by the learned potential PET-MAD, and its Berry phases (4 atoms): 20 s on 8 vCPUs (AMD EPYC).", "PBEsol single points, with a search for lower electronic states (216 atoms): 324 s on 16 vCPUs (AMD EPYC).", "LDA relaxation of the unit cell, with starts or steps proposed by the learned potential PET-MAD, and its Berry phases (4 atoms): 17 s on 8 vCPUs (AMD EPYC).", "LDA single points, with a search for lower electronic states (216 atoms): 243 s on 16 vCPUs (AMD EPYC).", "HSE06 relaxation of the unit cell, with starts or steps proposed by the learned potential PET-MAD (4 atoms): 19 s on 8 vCPUs (AMD EPYC).", "HSE06 single points, with a search for lower electronic states (216 atoms): 110 s on one H200."]}